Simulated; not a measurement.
{"series": "Mo through monolayer 1H-WSe₂ with no defect, under biaxial tension", "what_changes": "the strain", "about": "These values are gathered from the members' own records, and the series may have further members that aren't given here. A pair of members is compared in the methods that have both. The methods disagree on it if two put it in opposite orders, each by more than any stated margin, and it's otherwise too close to tell if one is within that margin. Signs are counted likewise. A percentage is null where the mean size is within the margin. Agreement between methods doesn't show that they're right.", "quantities": [{"quantity": "the barrier for one neutral atom to pass through, from where it lands on the upper face (0 where it falls into the opening; a low one can hide a deep trap, as it leaves out the energy to get away), in eV", "methods_and_checks": ["Plane-wave PAW DFT in our DFT code, on a neutral, free-standing sheet. r²SCAN+rVV10 (in TaS₂ and NbS₂, rev-vdW-DF2) relaxed the minima and paths, which the learned potential PET-MAD-S 1.6 proposed, and the other functionals are single points at its structures. The barriers are unchecked, as we found no measured one for a metal's passage through a known opening. Against related measurements, mostly on supported sheets or bulk crystals, r²SCAN+rVV10 missed two of our marks. Taking a top under the free atom's energy plus 0.3 eV as passable, it gave 4 of 5 reported outcomes (3 of them inferred with DFT's help), but not the only one that was blocked, Au at bilayer silica. For K on graphene it gave a binding 46% (0.46 eV) stronger, and a height just over 7% lower, than those on graphite, against marks of 25% and 7%. It met our marks on 6 bond lengths in graphene's holes (1.2% off on average; 4 are EXAFS fits of N-doped carbon powders) and on adatoms' sites and magnetism (5 of 6 right, but not Co's site). The search can miss a lower path or minimum. A second one, with other random starts and twice the effort, moved 5 of 58 random cases' barriers by over 0.1 eV: one down by 0.4 eV (53%), and four up by 8 to 14%. Another learned potential led DFT to a barrier over 0.1 eV lower in 2 of 27 (by 4 to 5%), and to such a deeper minimum in 1 of 28 (by 7% of its binding). Cells about twice as large moved 10 barriers by 0.05 eV on average (1.5% of their mean, but 45% of the smallest), and their binding energies by up to 7%, though the cases that depend most on the k-mesh weren't among them. In 4 cases VASP, on the same structures, differed by up to 0.02 eV in the barrier (at most 8%) and up to 0.13 eV in the binding energy (29% of that one)."], "members": [{"member": "0%", "note": "A trap lies on the path, out of which the atom has to climb about 1.4 eV in r²SCAN+rVV10, more than the barrier from above. In r²SCAN+rVV10 the cell's moment is 6 μB at the upper landing and 0 at the top, so the barrier assumes that the spin changes freely on the way.", "r²SCAN+rVV10": 1.22, "HSE06+rVV10": 1.4, "rev-vdW-DF2": 0.29, "RPBE": 0.91}, {"member": "2%", "note": "A trap lies on the path, out of which the atom has to climb about 2.2 eV in r²SCAN+rVV10, more than the barrier from above. In r²SCAN+rVV10 the cell's moment is 6 μB at the upper landing and 4 at the top, so the barrier assumes that the spin changes freely on the way. The top is a crossing of two electronic states, and not a smooth saddle. Other functionals would put that crossing elsewhere, so their single points there are probably too low.", "r²SCAN+rVV10": 0.8, "HSE06+rVV10": 0.82, "rev-vdW-DF2": 0.2, "RPBE": 0.64}, {"member": "4%", "note": "A trap lies on the path, out of which the atom has to climb about 2.7 eV in r²SCAN+rVV10, more than the barrier from above. A negative barrier means that those single points put the top's structure under the landing's, so that they show no barrier at that structure. In r²SCAN+rVV10 the cell's moment is 4 μB at the upper landing and 2 at the top, so the barrier assumes that the spin changes freely on the way. The finer k-mesh moved r²SCAN+rVV10's barrier from 0.34 to 0.28 eV, so it probably depends on the cell's size too. On that mesh the guest leaves a band partly filled, which at this coverage costs an energy that a lone atom wouldn't pay.", "r²SCAN+rVV10": 0.28, "HSE06+rVV10": 0.47, "rev-vdW-DF2": -0.15, "RPBE": 0.13}, {"member": "6%", "note": "A trap lies on the path, out of which the atom has to climb about 3.3 eV in r²SCAN+rVV10, more than the barrier from above. A negative barrier means that those single points put the top's structure under the landing's, so that they show no barrier at that structure. The finer k-mesh moved r²SCAN+rVV10's barrier from 0.24 to 0.13 eV, so it probably depends on the cell's size too. On that mesh the guest leaves a band partly filled, which at this coverage costs an energy that a lone atom wouldn't pay.", "r²SCAN+rVV10": 0.13, "HSE06+rVV10": 0.23, "rev-vdW-DF2": -0.05, "RPBE": -0.01}], "agreement": {"margin": 0.1, "all methods": {"on_each_member's_sign": {"agree": 2, "disagree": 1, "too_close_to_tell": 1}, "on_each_pair's_order": {"agree": 4, "disagree": 0, "too_close_to_tell": 2}}, "HSE06+rVV10 against r²SCAN+rVV10": {"on_each_member's_sign": {"agree": 4, "disagree": 0}, "on_each_pair's_order": {"agree": 6, "disagree": 0}, "mean_difference": 0.122, "mean_absolute_difference_as_percent_of_the_mean_size": 20.2, "mean_absolute_difference_in_changes_between_members_as_percent_of_their_mean_size": 15.6}, "rev-vdW-DF2 against r²SCAN+rVV10": {"on_each_member's_sign": {"agree": 2, "disagree": 1, "too_close_to_tell": 1}, "on_each_pair's_order": {"agree": 4, "disagree": 0, "too_close_to_tell": 2}, "mean_difference": -0.535, "mean_absolute_difference_as_percent_of_the_mean_size": 88.1, "mean_absolute_difference_in_changes_between_members_as_percent_of_their_mean_size": 63.9}, "RPBE against r²SCAN+rVV10": {"on_each_member's_sign": {"agree": 3, "disagree": 0, "too_close_to_tell": 1}, "on_each_pair's_order": {"agree": 6, "disagree": 0}, "mean_difference": -0.19, "mean_absolute_difference_as_percent_of_the_mean_size": 31.3, "mean_absolute_difference_in_changes_between_members_as_percent_of_their_mean_size": 13.7}}}, {"quantity": "the atom's binding energy in the deepest minimum that was found at the opening with the sheet's atoms in their places, from the free atom (positive where it binds), in eV", "methods_and_checks": ["Plane-wave PAW DFT in our DFT code, on a neutral, free-standing sheet. r²SCAN+rVV10 (in TaS₂ and NbS₂, rev-vdW-DF2) relaxed the minima and paths, which the learned potential PET-MAD-S 1.6 proposed, and the other functionals are single points at its structures. The barriers are unchecked, as we found no measured one for a metal's passage through a known opening. Against related measurements, mostly on supported sheets or bulk crystals, r²SCAN+rVV10 missed two of our marks. Taking a top under the free atom's energy plus 0.3 eV as passable, it gave 4 of 5 reported outcomes (3 of them inferred with DFT's help), but not the only one that was blocked, Au at bilayer silica. For K on graphene it gave a binding 46% (0.46 eV) stronger, and a height just over 7% lower, than those on graphite, against marks of 25% and 7%. It met our marks on 6 bond lengths in graphene's holes (1.2% off on average; 4 are EXAFS fits of N-doped carbon powders) and on adatoms' sites and magnetism (5 of 6 right, but not Co's site). The search can miss a lower path or minimum. A second one, with other random starts and twice the effort, moved 5 of 58 random cases' barriers by over 0.1 eV: one down by 0.4 eV (53%), and four up by 8 to 14%. Another learned potential led DFT to a barrier over 0.1 eV lower in 2 of 27 (by 4 to 5%), and to such a deeper minimum in 1 of 28 (by 7% of its binding). Cells about twice as large moved 10 barriers by 0.05 eV on average (1.5% of their mean, but 45% of the smallest), and their binding energies by up to 7%, though the cases that depend most on the k-mesh weren't among them. In 4 cases VASP, on the same structures, differed by up to 0.02 eV in the barrier (at most 8%) and up to 0.13 eV in the binding energy (29% of that one)."], "members": [{"member": "0%", "note": "In r²SCAN+rVV10 a minimum with an atom of the sheet out of its place lies 1.37 eV deeper.", "r²SCAN+rVV10": 0.87, "HSE06+rVV10": 1.24, "rev-vdW-DF2": 1.58, "RPBE": 0.15}, {"member": "2%", "note": "In its deepest minimum the guest has opened a bond of the sheet, and pushed one W 1.5 Å from its site. That minimum still counts, as each atom keeps at least half of its bonds. The top is a crossing of two electronic states, and not a smooth saddle. Other functionals would put that crossing elsewhere, so their single points there are probably too low.", "r²SCAN+rVV10": 2.15, "HSE06+rVV10": 2.58, "rev-vdW-DF2": 2.8, "RPBE": 1.4}, {"member": "4%", "note": "In its deepest minimum the guest has opened a bond of the sheet, and pushed one W 1.6 Å from its site. That minimum still counts, as each atom keeps at least half of its bonds. The finer k-mesh moved r²SCAN+rVV10's barrier from 0.34 to 0.28 eV, so it probably depends on the cell's size too. On that mesh the guest leaves a band partly filled, which at this coverage costs an energy that a lone atom wouldn't pay.", "r²SCAN+rVV10": 3.27, "HSE06+rVV10": 3.76, "rev-vdW-DF2": 3.87, "RPBE": 2.5}, {"member": "6%", "note": "In its deepest minimum the guest has opened a bond of the sheet, and pushed one W 1.6 Å from its site. That minimum still counts, as each atom keeps at least half of its bonds. The finer k-mesh moved r²SCAN+rVV10's barrier from 0.24 to 0.13 eV, so it probably depends on the cell's size too. On that mesh the guest leaves a band partly filled, which at this coverage costs an energy that a lone atom wouldn't pay.", "r²SCAN+rVV10": 4.27, "HSE06+rVV10": 4.85, "rev-vdW-DF2": 4.78, "RPBE": 3.44}], "agreement": {"margin": 0.1, "all methods": {"on_each_member's_sign": {"agree": 4, "disagree": 0}, "on_each_pair's_order": {"agree": 6, "disagree": 0}}, "HSE06+rVV10 against r²SCAN+rVV10": {"on_each_member's_sign": {"agree": 4, "disagree": 0}, "on_each_pair's_order": {"agree": 6, "disagree": 0}, "mean_difference": 0.468, "mean_absolute_difference_as_percent_of_the_mean_size": 17.7, "mean_absolute_difference_in_changes_between_members_as_percent_of_their_mean_size": 6.1}, "rev-vdW-DF2 against r²SCAN+rVV10": {"on_each_member's_sign": {"agree": 4, "disagree": 0}, "on_each_pair's_order": {"agree": 6, "disagree": 0}, "mean_difference": 0.618, "mean_absolute_difference_as_percent_of_the_mean_size": 23.4, "mean_absolute_difference_in_changes_between_members_as_percent_of_their_mean_size": 5.7}, "RPBE against r²SCAN+rVV10": {"on_each_member's_sign": {"agree": 4, "disagree": 0}, "on_each_pair's_order": {"agree": 6, "disagree": 0}, "mean_difference": -0.767, "mean_absolute_difference_as_percent_of_the_mean_size": 29.1, "mean_absolute_difference_in_changes_between_members_as_percent_of_their_mean_size": 3.1}}}]}